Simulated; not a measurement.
{"material": "amorphous ZrSiO₄", "defect": "holes trapped by the film itself, singly and as a closed-shell pair", "method": "These results are calculated by density functional theory, in the hybrid HSE06 unless a key names another functional. The film is modelled by 6 periodic cells, with no surface, which were chosen from 8 for a low energy, a wide gap and few dangling bonds. First the learned potential PET-MAD-S 1.6 quenched them from the melt at about 70 K/ps, with springs to keep hot anions from pairing. r²SCAN then aged each by keeping whichever of over 100 local disturbances lowered it, and r²SCAN+rVV10 relaxed it to zero stress. Plain r²SCAN then relaxed its atoms once more. Each site is one cell, with the deepest trap that was found in it at each charge. A pair can lie elsewhere than a single carrier, or switch several bonds, so U needn't be one trap's. Our plane-wave PAW DFT code relaxed each charge at fixed volume and spin, first in r²SCAN (500 eV) from distorted starts and from the neighbouring charges' structures, and then in HSE06 (450 eV) from the best of those, at Γ. Spin–orbit coupling and zero-point motion are left out. Charged cells have Kumagai and Oba's correction, and vertical levels that of Gake et al., both in our own code, with the film's dielectric constants from perturbation theory in r²SCAN, at Γ in one to three of its cells.", "known_error": "In our tests, mostly on vacancies, H and main-group guests in oxides and nitrides, a site's thermodynamic level in HSE06 moved by 0.05 eV in VASP at the same structures (root mean square), by 0.2 in a cell four times as large, and by 0.2 with 60% more starts, which moved a mean of six sites by 0.1. Most hardly moved, and a few by 1 eV or more. Those starts moved HSE06's vertical levels by 0.4 eV, and formation energies in both HSE06 and r²SCAN by 0.2, apart from two sites in Si₃N₄. Where we compared them, HSE06's gaps of such cells lay from about 1.5 eV under measured ones (SiO₂ and AlN) to about 1 over (Nb₂O₅), so whether a level near an edge is in a real film's gap isn't settled.", "check_against_measurements": "In HSE06, eleven vertical levels in amorphous oxides were 0.9 eV from measured absorption, photoemission and detrapping energies (root mean square), which misses our bar of 0.6, though an absorption also has the attraction that these leave out. The error in a change was 1.2 eV, against 2.1 for predicting none. HSE06's thermodynamic levels in two silicate glasses failed against redox potentials in melts: under 80% of pairs were in order, and changes were worse than predicting none. A melt compensates each charge and these cells don't, and the errors follow the defect's charge, by about 1 eV for each unit.", "definitions": "A level is the Fermi level at which two relaxed charges are equal in energy, whatever barrier lies between them. A vertical level keeps the atoms of its first charge, and has no attraction between electron and hole. Each method's edges are its own highest filled and lowest empty levels of the same cell with nothing added. They can be tail states, and they and the film's own traps can lie on the miscoordinated atoms that a fast quench leaves. U is the level at which a charge gains an electron less that at which it loses one. A carrier counts as spread if under about half of it lies in a sphere of 15 atoms' volume. So small a cell can't hold a shallow, hydrogen-like state. A state with no unpaired electron is spin-restricted. Each method has its own state of each charge, which is the lowest that it found, except that one with a spread carrier has to be 0.7 eV lower to count. Charges that weren't tried can be lower, as the film itself can trap further carriers. A bond is any contact within 0.45 Å of the covalent radii's sum that no third atom bridges at over 80°.", "charges_tried": ["+2", "+1", "0"], "sites": 6, "levels": [{"charges": "+2/+1", "above_valence_edge_in_hse06_ev": {"mean": 1.2, "standard_deviation": 0.33, "sites": 6}, "below_conduction_edge_in_hse06_ev": {"mean": 4.37, "standard_deviation": 0.3, "sites": 6}, "above_valence_edge_by_site_in_hse06_ev": [1.19, 1.64, 0.94, 0.75, 1.21, 1.46], "above_valence_edge_in_r2scan_ev": {"mean": 0.2, "standard_deviation": 0.28, "sites": 6}}, {"charges": "+1/0", "above_valence_edge_in_hse06_ev": {"mean": 0.85, "standard_deviation": 0.1, "sites": 6}, "below_conduction_edge_in_hse06_ev": {"mean": 4.71, "standard_deviation": 0.14, "sites": 6}, "above_valence_edge_by_site_in_hse06_ev": [0.93, 0.88, 0.73, 0.78, 1.01, 0.79], "above_valence_edge_in_r2scan_ev": {"mean": 0.14, "standard_deviation": 0.09, "sites": 6}}, {"charges": "+2/0", "above_valence_edge_in_hse06_ev": {"mean": 1.02, "standard_deviation": 0.19, "sites": 6}, "below_conduction_edge_in_hse06_ev": {"mean": 4.54, "standard_deviation": 0.17, "sites": 6}, "above_valence_edge_by_site_in_hse06_ev": [1.06, 1.26, 0.84, 0.76, 1.11, 1.12], "above_valence_edge_in_r2scan_ev": {"mean": 0.17, "standard_deviation": 0.17, "sites": 6}}], "vertical_levels": [{"from_charge": "+2", "to_charge": "+1", "above_valence_edge_in_hse06_ev": {"mean": 5.25, "standard_deviation": 0.09, "sites": 2}, "below_conduction_edge_in_hse06_ev": {"mean": 0.3, "standard_deviation": 0.01, "sites": 2}, "above_valence_edge_by_site_in_hse06_ev": [null, 5.19, 5.32, null, null, null], "notes_on_hse06": ["At 4 of the 6 sites there is no value, as a carrier lay away from the defect, the orbital nearest the gap wasn't the defect's, the changed state wasn't found on it, or a calculation failed. The mean leaves such sites out."]}, {"from_charge": "+1", "to_charge": "0", "above_valence_edge_in_hse06_ev": {"mean": 2.72, "standard_deviation": 0.25, "sites": 6}, "below_conduction_edge_in_hse06_ev": {"mean": 2.84, "standard_deviation": 0.24, "sites": 6}, "above_valence_edge_by_site_in_hse06_ev": [2.92, 2.7, 2.36, 2.59, 3.08, 2.7]}], "u_by_charge_in_hse06_ev": {"+1": {"mean": -0.34, "standard_deviation": 0.31, "sites": 6}}, "states_in_hse06": [{"charge": "+2", "sites_by_where_its_carriers_lie": {"bound": 6}, "sites_where_it_is_the_lowest_of_the_charges_tried_somewhere_in_the_gap": 6, "sites_by_unpaired_electrons": {"0": 6}, "sites_with_a_new_bond_between_anions": {"O–O": 6}}, {"charge": "+1", "sites_by_where_its_carriers_lie": {"bound": 6}, "sites_where_it_is_the_lowest_of_the_charges_tried_somewhere_in_the_gap": 1, "sites_by_unpaired_electrons": {"1": 6}, "sites_by_element_with_most_spin": {"O": 6}}, {"charge": "0", "sites_where_it_is_the_lowest_of_the_charges_tried_somewhere_in_the_gap": 6, "sites_by_unpaired_electrons": {"0": 6}}], "film": {"cells": 6, "atoms_in_a_cell": {"O": 72, "Si": 18, "Zr": 18}, "atoms_of_all_its_cells_by_number_of_bonds_in_r2scan": {"O": {"2": 202, "3": 216, "4": 14}, "Si": {"4": 105, "5": 3}, "Zr": {"5": 14, "6": 57, "7": 35, "8": 2}}, "density_in_r2scan_rvv10_g_per_cm3": 3.78, "static_dielectric_constant_in_r2scan": 10.42, "electronic_dielectric_constant_in_r2scan": 3.32, "gap_in_hse06_ev": 5.57, "gap_in_r2scan_ev": 4.33}, "run_times": ["a batch of r²SCAN relaxations in our DFT code, 66 runs (108 atoms): 10 to 475 s each on 16 vCPUs (AMD EPYC).", "a batch of HSE06 relaxations in our DFT code, 37 runs (108 atoms): 43 to 1,685 s each on 16 vCPUs (AMD EPYC, Intel Xeon).", "a batch of HSE06 single points in our DFT code, 6 runs (108 atoms): 33 to 124 s each on 16 vCPUs (AMD EPYC)."]}